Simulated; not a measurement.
{"material": "amorphous Ge₂₀Se₄₈S₃₂", "family": "selector and phase-change alloys", "design": {"base": "Se", "second": "S", "second_percent": 32, "third": "Ge", "third_percent": 20, "fourth": null, "fourth_percent": 0}, "nominal_atomic_percent": {"Ge": 20.0, "S": 32.0, "Se": 48.0}, "method": "A learned potential (a NEP) cooled 6 melts of about 100 atoms (starting temperature 1200 K) at 0.7 K/ps, under 0.3 GPa, and another, PET-MAD, annealed them. r²SCAN+rVV10 then relaxed each glass's atoms and volume at 0 K. The melts were cooled under a load, which was chosen to bring six trial glasses near their measured densities. So fast a quench leaves more disorder than a real glass has, and the composition may really crystallise or unmix. VASP then calculated the cells in r²SCAN+rVV10 at one k-point, without spin. A cell counts as relaxed if no force is over 0.15 eV/Å. A learned potential proposes how the ions follow a strain or a field, and directions in which it slides are pinned. That can leave one cell's modulus a fifth too high. The moduli are Voigt's averages, an upper bound. Neighbours are counted within 0.4 Å of the sum of their covalent radii but not across four-membered rings, and their means are over the atoms. The mean bond length averages each kind of bond's median. The formation energy is from the elements' crystals and molecules, whose runs had their own cutoff and k-meshes, with no correction. The electrons' responses are plain r²SCAN's. The spectrum is of independent electrons on a finer mesh, with the empty bands raised by HSE06's shift. Tauc's line is fitted where α is 100,000 to 400,000 per cm. The index is at 1550 nm, from that spectrum alone. The index leaves out the defects' absorption, below the Tauc gap or under 0.25 eV in r²SCAN. A nearly gapless cell's index can be a fifth from the others'.", "check_against_measurements": {"summary": "Against measurements on chalcogenide films and glasses, this method's mean error, and its root-mean-square error in a change, were: density 3% low and 4% (32 cases, and 1 with no value); Young's modulus 14% low and 20% (32 cases); index 7% high and 11% (18 cases); dielectric constant κ 4% high and 24% (8 cases, and 2 with no value); Tauc gap 22% low and 29% (27 cases). Over amorphous materials of all sorts, they were 1% high and 2% for 50 bond lengths, and 1% high and 13% for 53 coordination numbers. Between like materials the Tauc gap did no better than predicting no change. There were too few cases to judge dielectric constant κ. No formation energy or thermal conductivity was compared.", "properties": {"density": {"bar": "met", "least_change_taken_as_resolved": "10%"}, "Young's modulus": {"bar": "missed, with an error in a change of 20%, against a bar of 13% and 44% for predicting no change", "least_change_taken_as_resolved": "22%"}, "refractive index": {"bar": "missed, with an error in a change of 11%, against a bar of 3.5% and 22% for predicting no change", "least_change_taken_as_resolved": "13%"}, "mean bond length": {"bar": "missed, with an error in a change of 2.7% among films, against a bar of 2% and 22% for predicting no change", "least_change_taken_as_resolved": "4%"}, "mean coordination number": {"bar": "missed, with an error in a change of 13% (15% among films), against a bar of 10% and 69% for predicting no change", "least_change_taken_as_resolved": "17%"}}, "failed": {"Tauc gap, between like materials": "an error in a change of 29%, against a bar of 9% and 24% for predicting no change"}}, "remarks": ["Tauc's line is fitted to the cells' mean r²SCAN spectrum of independent electrons, raised by that much, where α is 100,000 to 400,000 cm⁻¹."], "density_g_per_cm3": {"mean": 3.554, "standard_error": 0.051, "cells": 5}, "youngs_modulus_gpa": {"mean": 12.023, "standard_error": 1.18, "cells": 5}, "refractive_index": {"mean": 2.394, "standard_error": 0.045, "cells": 3}, "static_dielectric_constant": {"mean": 7.432, "standard_error": 0.854, "cells": 2}, "tauc_gap_ev": {"mean": 1.798, "standard_error": 0.072, "cells": 3}, "mean_coordination": {"mean": 2.404, "standard_error": 0.01, "cells": 5}, "mean_bond_length_angstrom": {"mean": 2.298, "standard_error": 0.001, "cells": 5}, "formation_energy_ev_per_atom": {"mean": -0.109, "standard_error": 0.004, "cells": 5}, "reuss_lower_bound_on_youngs_modulus_gpa": 8.936, "neighbours": {"Ge": {"S": {"number": 1.91, "median_distance_angstrom": 2.245}, "Se": {"number": 2.09, "median_distance_angstrom": 2.381}}, "S": {"Ge": {"number": 1.194, "median_distance_angstrom": 2.245}, "S": {"number": 0.175, "median_distance_angstrom": 2.042}, "Se": {"number": 0.631, "median_distance_angstrom": 2.215}}, "Se": {"Ge": {"number": 0.871, "median_distance_angstrom": 2.381}, "S": {"number": 0.421, "median_distance_angstrom": 2.215}, "Se": {"number": 0.717, "median_distance_angstrom": 2.351}}}, "spectrum": {"note": "Near and below the gap it includes the defect states that so fast a quench leaves.", "photon_energy_ev": [0.8, 1.3, 1.8, 2.3, 2.8, 3.3, 3.8, 4.3, 4.8], "epsilon_2": [0.013, 0.093, 0.291, 1.24, 2.693, 4.41, 5.469, 5.463, 5.111]}, "notes_on_the_results": {"remarks": ["Cell 1 gave no response to a field. Its gap in r²SCAN is under 0.25 eV, which is too narrow for a finite field.", "Cell 3 gave no relaxation. The relaxation stalled.", "HSE06's highest filled and lowest empty levels at Γ, which may be a defect's, lie 0.56, 2.32, 1.39 eV apart in the cells. It puts the six levels on each side of the gap 0.63 eV further apart, on average, than r²SCAN does.", "The cells' own indices are 2.442, 2.301, 2.437, and those cells' mean density is 3.623 g/cm³."]}, "run_times": ["melt and quench on a learned NEP in LAMMPS, and an anneal on PET-MAD-S 1.6, 6 runs (100 atoms): 1,119 to 1,167 s each on 4 vCPUs (AMD EPYC).", "r²SCAN+rVV10 relaxation in VASP, 6 runs (100 atoms): 369 to 3,412 s each on 16 vCPUs (AMD EPYC, Intel Xeon).", "r²SCAN response to a field in VASP, with no result: 72 s on 16 vCPUs (Intel Xeon).", "r²SCAN+rVV10 elastic constants in VASP, 5 runs (100 atoms): 744 to 1,373 s each on 16 vCPUs (AMD EPYC).", "HSE06 levels in VASP, 3 runs (100 atoms): 134 to 218 s each on 16 vCPUs (AMD EPYC, Intel Xeon).", "r²SCAN optical spectrum in VASP, 3 runs (100 atoms): 627 to 694 s each on 16 vCPUs (AMD EPYC).", "r²SCAN response to a field in VASP, 2 runs (100 atoms): 1,980 to 3,710 s each on 16 vCPUs (AMD EPYC).", "r²SCAN+rVV10 force constants in VASP, 2 runs (100 atoms): 495 to 672 s each on 16 vCPUs (AMD EPYC, Intel Xeon)."]}